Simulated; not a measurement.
{"formula": "Ba4Bi3InO12", "space_group": "Im-3m", "property": "electric field gradients and quadrupole couplings", "method": {"name": "r²SCAN", "program": "dft", "known_error": "In our tests on 74 crystals, 83 quadrupole couplings of various elements lay typically 10% from the measured ones, and within 25% four times in five, though small ones can be far off."}, "notes": ["The gradients are for atoms at rest. Vzz is the tensor's principal value of largest size. A coupling is the size of eQVzz/h, for the isotope's tabulated quadrupole moment Q (Stone, IAEA, INDC(NDS)-0833, 2021, and for Bi arXiv:2503.19488). A site's number counts its element's sites in the structure's order. The gradients are calculated with harder PAW data than usual, which can change the gradients at elements other than Bi by about a tenth.", "Spin–orbit coupling is left out, which can move the gradients at and beside Bi and In. In our tests it moved some heavy elements' by next to nothing, and Bi's in Bi₂Se₃ by over half."], "caution": "Some of these results are doubtful; see the notes after them.", "values": {"sites": {"Ba": {"Vzz_1e21_V_per_m2": -2.91, "asymmetry": 0.0, "isotope": "137Ba", "quadrupole_coupling_size_MHz": 16.6, "highest_NQR_line_MHz": 8.3}, "Bi": {"Vzz_1e21_V_per_m2": -11.8, "asymmetry": 0.0, "Vzz_axis": "along ⟨100⟩ (towards a neighbouring O)", "isotope": "209Bi", "quadrupole_coupling_size_MHz": 121, "highest_NQR_line_MHz": 20.1}, "In": {"Vzz_1e21_V_per_m2": 0.0}, "O1": {"Vzz_1e21_V_per_m2": 12.5, "asymmetry": 0.0, "isotope": "17O", "quadrupole_coupling_size_MHz": 7.71, "highest_NQR_line_MHz": 2.31}, "O2": {"Vzz_1e21_V_per_m2": 11.0, "asymmetry": 0.0, "isotope": "17O", "quadrupole_coupling_size_MHz": 6.8, "highest_NQR_line_MHz": 2.04}}}, "structure": {"cell": {"a": 8.604}, "sites": [["Ba", "8c", 0.25, 0.25, 0.25], ["Bi", "6b", 0, 0.5, 0.5], ["In", "2a", 0, 0, 0], ["O", "12d", 0.25, 0, 0.5], ["O", "12e", 0.2508, 0, 0]], "relaxed_in": "r²SCAN", "starting_structure": "a calculated one from the Alexandria database"}, "ground_state": {"method": "r²SCAN", "program": "dft", "energy_above_hull_meV_per_atom": 13, "magnetic_order": "none"}, "notes_on_the_results": {"notes": ["Among the atoms of Bi, Vzz lies along 3 different directions.", "By Löwdin's projections, Bi's p orbital along the axis of Vzz holds 0.57 electrons, and the two across it 0.55 each on average. These counts move charge from anions to cations, so they compare only between sites with like neighbours, and to about 0.03 electron. In our tests an imbalance of under 0.2 electron followed the gradient poorly.", "At Ba, O1 and O2, a coarser mesh of k-points may change the gradient by up to a quarter, or by 0.04 × 10²¹ V/m² where it is small.", "The remaining notes are on the crystal's structure and ground state.", "By the formula's charges, its Bi has a partly filled s shell, so in the real crystal those ions may split into two valences and open a gap. In our tests BaBiO₃, SrBiO₃ and BiO₂ were metals with one Bi site, but had gaps in lower forms with two."]}, "run_times": {"this_property": ["r²SCAN single point with electric field gradients (20 atoms, 9×9×9 k-mesh, 800 eV cutoff): 27 s on 16 vCPUs (AMD EPYC).", "r²SCAN single point with electric field gradients (20 atoms, 7×7×7 k-mesh, 800 eV cutoff): 38 s on 4 vCPUs (AMD EPYC).", "r²SCAN single point (20 atoms, 7×7×7 k-mesh): 26 s on 4 vCPUs (AMD EPYC).", "Together these used 11 vCPU-minutes."]}}